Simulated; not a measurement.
{"formula": "Ga2TeS2", "space_group": "Cc", "property": "relaxed structure and formation energy", "method": {"name": "r²SCAN", "program": "dft", "known_error": "On compounds other than oxides and halides in our tests, it missed measured formation enthalpies by 0.06 eV per atom and volumes by 1.6% on average. Its competing phases and elements may have used any of our builds. Put on one zero, their energies agreed within 0.13 meV per atom in nine of ten, but about one magnetic run in fifty ended in another state."}, "notes": ["The values with spin–orbit coupling rest on a further run, with no atom moved. All the others leave it out.", "The hull is built from a list of measured and predicted phases of these elements, in the same method. Most of those were relaxed by a learned potential and then loosely by DFT, which in a few left the potential's cell as it was.", "A label such as Ga1 counts that element's sites, in the structure's order.", "The formation energy is relative to α-Ga, trigonal Te and orthorhombic S₈."], "caution": "Some of these results are doubtful; see the notes after them.", "structure": {"cell": {"a": 11.749, "b": 6.976, "c": 7.102, "beta": 120.39}, "sites": [["Ga", "4a", 0, 0.073, 0], ["Ga", "4a", 0.1628, 0.4174, 0.4807], ["Te", "4a", 0.218, 0.1032, 0.6861], ["S", "4a", 0.0417, 0.402, 0.1004], ["S", "4a", 0.369, 0.4304, 0.1209]], "relaxed_in": "r²SCAN", "before_relaxation": {"source": "a calculated one from the Open Quantum Materials Database", "space_group": "Cc", "cell": {"a": 11.686, "b": 6.869, "c": 7.175, "beta": 120}, "sites": [["Ga", "4a", 0, 0.0754, 0], ["Ga", "4a", 0.166, 0.4199, 0.4828], ["Te", "4a", 0.2263, 0.0892, 0.6679], ["S", "4a", 0.0377, 0.4127, 0.103], ["S", "4a", 0.3702, 0.4135, 0.1189]]}}, "values": {"formation_energy_eV_per_atom": -0.622, "energy_above_hull_meV_per_atom": 76, "cohesive_energy_eV_per_atom": 3.39, "band_gap_eV": 0.96, "gap_is_direct": false, "least_direct_gap_eV": 0.98, "density_g_per_cm3": 4.38, "volume_Å3_per_atom": 25.11, "magnetic_order": "none", "formation_energy_with_spin_orbit_eV_per_atom": -0.62, "band_gap_with_spin_orbit_eV": 0.92, "least_direct_gap_with_spin_orbit_eV": 0.98, "dimensions_of_bonding": 3, "is_polar": true, "nearest_neighbours_Å": {"Ga–S": 2.33, "Ga–Te": 2.53}, "neighbours": {"Ga1": "3 S (2 at 2.33 and 1 at 2.38 Å) and 1 Te at 2.53 Å [GaS₃Te tetrahedron, angles 104 to 120°]", "Ga2": "3 S (1 at 2.33 and 2 at 2.36 Å) and 1 Te at 2.53 Å [GaS₃Te tetrahedron, angles 104 to 117°]", "Te": "2 Ga at 2.53 Å (103° apart)", "S1": "3 Ga (1 at 2.33, 1 at 2.36 and 1 at 2.38 Å)", "S2": "3 Ga (2 at 2.33 and 1 at 2.36 Å)"}, "shortest_distances_of_other_pairs_Å": {"Ga–Ga": 3.69}, "lowest_mixture_of_other_formulas": [{"formula": "Ga2S3", "space_group": "Cc", "share_of_atoms": 0.667, "formation_energy_eV_per_atom": -0.813, "structure_is_from": "the Materials Project"}, {"formula": "Ga2Te3", "space_group": "Cc", "share_of_atoms": 0.333, "formation_energy_eV_per_atom": -0.403, "structure_is_from": "the Materials Project"}], "energy_above_that_mixture_meV_per_atom": 55}, "notes_on_the_results": {"notes": ["DFT reaches this structure both by itself and after a learned potential has taken the relaxation's first steps. No distortion of lower symmetry was looked for, except any that an order of spins or orbitals brings, so the crystal may be unstable against one.", "Through its 1 Te and 3 S, each Ga shares corners with 7 Ga (Ga–S/Te–Ga 103 to 119°).", "The crystal lies 76 meV per atom above another structure of this formula, one from the Materials Project in space group I4_1md. That structure has a formation energy of −0.698 eV per atom and 25.9 Å³ per atom, and is listed with 10 atoms in its primitive cell. On its own mesh of k-points, that structure's gap is 2.5 eV in r²SCAN. The Materials Project or the COD lists a sample in that space group.", "No moments survive from a start with parallel spins.", "The band gap is indirect, from a point near k = (0, 0.25, 0) to Γ. At their nearest, the two edges' k-points lie 0.22 Å⁻¹ apart. The least direct gap lies at Γ. Here k is in the reciprocal axes of the conventional cell.", "Without spin–orbit coupling, a narrow gap in r²SCAN of a compound of Sb, Te, Hg or Tl can be too wide as well as too narrow."]}, "run_times": {"relaxation_and_ground_state": ["The learned potential PET-MAD, first guess at the structure, which DFT may not use (10 atoms): 11 s on 4 vCPUs (AMD EPYC).", "r²SCAN single point, 4 runs (10 atoms): from 11 s (48 k-points) to 24 s (180 k-points) on 4 vCPUs, summing to 81 s.", "r²SCAN relaxation (10 atoms, 75 k-points, 6 steps): 16 s on 16 vCPUs (AMD EPYC).", "r²SCAN relaxation (10 atoms, 48 k-points, 7 steps): 27 s on 4 vCPUs (Intel Xeon).", "r²SCAN single point with band energies (10 atoms, 96 k-points, bands at 150 k-points): 14 s on 16 vCPUs (AMD EPYC).", "r²SCAN single point with band energies (10 atoms, 96 k-points, bands at 14 k-points): 19 s on 4 vCPUs (AMD EPYC).", "r²SCAN+SOC single point with band energies (10 atoms, 48 k-points, bands at 12 k-points): 10 s on 16 vCPUs (AMD EPYC).", "Together these used 20 vCPU-minutes."]}}